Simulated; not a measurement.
{"formula": "CaSb2F8", "space_group": "C2/m", "property": "surface energy and band edges", "of": {"face": "(1 1 0)", "termination": "F, with F at 0.12 Å and Sb at 0.28 Å beneath it as cut"}, "method": {"name": "r²SCAN+rVV10 on a slab, with HSE06 for the band edges that are marked so", "program": "dft", "known_error": "In our tests on ten faces, ionisation energies were on average 0.4 eV off in HSE06 and 0.8 in r²SCAN, and up to 1.1 and 1.7 too low (MgO), and seven faces' affinities 0.3 and 0.4 eV off on average, and up to 0.9 and 1.2; the surface energy is untested."}, "notes": ["Layers, chains or molecules can stay where the learned potential left them, with forces under the limit, so the outer atoms' moves are unsure.", "The cut breaks 6.6 Sb–F (2.11 Å) bonds per nm², besides 6.6 Sb–F (2.55 Å) contacts, for the two new faces together.", "The slab is bare and stoichiometric. A learned potential (PET-OMat) chose its cut and starting positions, from which r²SCAN+rVV10 relaxed it, with its middle held. A reconstruction may have been missed.", "The values leave out spin–orbit coupling.", "The remaining notes are on the crystal's structure and ground state.", "The gap of a halide in r²SCAN+rVV10 is typically 25 to 35% too narrow, by our tests."], "caution": "Some of these results are doubtful; see the notes after them.", "values": {"surface_energy_J_per_m2": 0.28, "ionisation_energy_eV": 7.26, "electron_affinity_eV": 2.29, "ionisation_energy_hse06_eV": 7.77, "electron_affinity_hse06_eV": 1.94, "gap_at_face_eV": 4.97, "tensile_surface_stress_averaged_over_directions_N_per_m": 0.1, "outer_atoms_move_out_from_slab_middle_A": {"F": -0.21}}, "structure": {"cell": {"a": 9.615, "b": 7.192, "c": 5.158, "beta": 106.9}, "sites": [["Ca", "2a", 0, 0, 0], ["Sb", "4i", 0.3389, 0, 0.6805], ["F", "4i", 0.1377, 0, 0.7041], ["F", "4i", 0.3891, 0, 0.0806], ["F", "8j", 0.1554, 0.2121, 0.2395]], "relaxed_in": "r²SCAN+rVV10", "starting_structure": "a calculated one from the Alexandria database", "slab": {"atoms": 33, "thickness_A": 17.0, "surface_cell": {"a": 5.16, "b": 6.0, "gamma": 76.5}}}, "ground_state": {"method": "r²SCAN+rVV10", "program": "dft", "energy_above_hull_meV_per_atom": 23, "magnetic_order": "none"}, "notes_on_the_results": {"notes": ["Relaxing forms new Sb–F bonds of 2.03 Å in place of severed ones.", "It moves F atoms by up to 1.6 Å, so the values are of a face that has rearranged, and may no longer end as it was cut.", "Another cut of this face gives 0.38 J/m²."]}, "run_times": {"this_property": ["The learned potential PET-OMat, first guess at the structure, which DFT may not use (11 atoms): 14 s on 4 vCPUs (AMD EPYC).", "The learned potential PET-OMat, screening and relaxations of candidate slabs, 3 runs (at most 128 atoms): from 90 s (1 face) to 10 min (13 faces) on 16 vCPUs (AMD EPYC), summing to 14 min.", "r²SCAN+rVV10 relaxation in a fixed cell (33 atoms, 9 k-points, cell with vacuum, 6 steps): 51 s on 4 vCPUs (Intel Xeon Platinum 8259CL).", "r²SCAN+rVV10 single point, 2 runs: 6 s (11 atoms, 80 k-points) and 20 s (33 atoms, 16 k-points, cell with vacuum) on 4 vCPUs.", "r²SCAN+rVV10 relaxation in a fixed cell, 9 runs (cell with vacuum): from 16 s (33 atoms, 9 k-points, 6 steps) to 35 s (55 atoms, 9 k-points, 9 steps) on 16 vCPUs, summing to 3.7 min.", "r²SCAN+rVV10 single point, 9 runs (cell with vacuum): from 8 s (33 atoms, 9 k-points) to 20 s (55 atoms, 16 k-points) on 16 vCPUs (AMD EPYC), summing to 2.0 min.", "r²SCAN+rVV10 single point, 7 runs: from 17 s (22 atoms, 6 k-points, cell with vacuum) to 59 s (33 atoms, 4 k-points, cell with vacuum) on 4 vCPUs, summing to 3.9 min.", "r²SCAN+rVV10 single point with band energies, 5 runs (cell with vacuum): from 26 s (55 atoms, 16 k-points, bands at 13 k-points) to 35 s (55 atoms, 9 k-points, bands at 13 k-points) on 16 vCPUs (AMD EPYC), summing to 2.6 min.", "r²SCAN+rVV10 single point with band energies, 2 runs (11 atoms, bands at 1 k-point): 7 s (36 k-points) and 7 s (45 k-points) on 4 vCPUs (AMD EPYC).", "HSE06 single point with band energies (11 atoms, 36 k-points, bands at 3 k-points): 15 s on 16 vCPUs (AMD EPYC).", "HSE06 single point, 5 runs (cell with vacuum): from 20 s (33 atoms, 4 k-points) to 32 s (22 atoms, 6 k-points) on 16 vCPUs (AMD EPYC), summing to 2.1 min.", "Together these used 7.0 vCPU-hours.", "These runs were for 5 cuts of its faces together."]}}